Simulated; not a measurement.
{"formula": "LiTlIn2I4", "space_group": "P2/m", "property": "band gap", "method": {"name": "HSE06, without phonons or spin–orbit coupling, but for the values that name the coupling", "program": "dft", "known_error": "In our tests on ten halides of Tl or Pb, HSE06 without spin–orbit coupling missed the measured gap by 0.3 eV on average, either way."}, "notes": ["The change that spin–orbit coupling makes to the gap is from HSE06 made self-consistent with it.", "In our tests on five halides of Tl or Pb, HSE06's gap with the coupling was 0.4 to 1.0 eV narrower than the measured one.", "Coordinates of k are in the reciprocal axes of the conventional cell."], "structure": {"cell": {"a": 8.257, "b": 4.675, "c": 8.292, "beta": 108.48}, "sites": [["Li", "1a", 0, 0, 0], ["Tl", "1f", 0, 0.5, 0.5], ["In", "1e", 0.5, 0.5, 0], ["In", "1g", 0.5, 0, 0.5], ["I", "2m", 0.2347, 0, 0.7697], ["I", "2n", 0.2245, 0.5, 0.2223]], "relaxed_in": "r²SCAN+rVV10", "starting_structure": "a calculated one from the Alexandria database"}, "values": {"band_gap_eV": 1.63, "gap_type": "indirect", "valence_top_at": "Γ", "conduction_bottom_at": "zone-boundary point k = (0.5, 0.5, −0.5)", "least_direct_gap_eV": 1.75, "least_direct_gap_at": "Γ", "band_gap_with_spin_orbit_eV": 1.44, "least_direct_gap_with_spin_orbit_eV": 1.58}, "ground_state": {"method": "r²SCAN+rVV10", "program": "dft", "energy_above_hull_meV_per_atom": 71, "band_gap_eV": 1.31, "band_gap_with_spin_orbit_eV": 1.15, "magnetic_order": "none"}, "run_times": {"this_property": ["HSE06 single point with band energies, 2 runs (8 atoms, bands at 1 k-point): 8 s (12 k-points) and 11 s (54 k-points) on 16 vCPUs (Intel Xeon).", "HSE06+SOC single point with band energies (8 atoms, 12 k-points, bands at 1 k-point): 50 s on 16 vCPUs (Intel Xeon).", "Together these used 18 vCPU-minutes."]}}